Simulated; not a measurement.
{"formula": "Na5Ho4Si4O16F", "space_group": "I-4", "property": "piezoelectric response", "method": {"name": "r²SCAN, from the Berry phases and stresses of strained cells, the Born charges and the vibrations at Γ, at 0 K", "program": "our DFT code", "known_error": "In our tests of r²SCAN on three crystals like wurtzite, d₃₃ was 2 to 20% from the measured one, and a soft crystal's coefficients, or those whose electrons' and atoms' parts largely cancel, can be much further off; none of those tests used our PAW files with 4f in the core."}, "notes": ["The coefficients are the independent ones of one domain, in Voigt's notation, with x along a and y in the plane of a and b. e is for a held strain, and d for a free crystal. Both change sign in the inverted crystal.", "The remaining notes are on the crystal's structure and ground state.", "Ho is calculated as trivalent, with its 4f electrons held in the core, so their moment and levels are left out. Its PAW file is pslibrary's, regenerated with an added f projector that was set by agreement with VASP.", "The gap in r²SCAN is usually too narrow, but the 4f levels that are left out, above all Pr's and Tb's, can really lie inside a wide gap, and make the real one narrower still."], "structure": {"cell": {"a": 11.491, "c": 5.382}, "sites": [["Na", "2a", 0, 0, 0], ["Na", "8g", 0.0892, 0.3947, 0.4903], ["Ho", "8g", 0.1153, 0.8182, 0.4757], ["Si", "8g", 0.1041, 0.2469, 0.9886], ["O", "8g", 0.0333, 0.2063, 0.7412], ["O", "8g", 0.0489, 0.1852, 0.2331], ["O", "8g", 0.1102, 0.3878, 0.0169], ["O", "8g", 0.2036, 0.7629, 0.0693], ["F", "2b", 0, 0, 0.5]], "relaxed_in": "r²SCAN", "starting_structure": "a calculated one from the Materials Project"}, "values": {"largest_longitudinal_e_C_per_m2": 0.16, "largest_longitudinal_d_pC_per_N": 1.7, "largest_shear_d_pC_per_N": 7.1, "size_of_hydrostatic_d_pC_per_N": 0.0, "largest_longitudinal_g_mV_m_per_N": 16.8, "largest_thickness_coupling_k2_percent": 0.1, "largest_shear_thickness_coupling_k2_percent": 0.6, "largest_clamped_film_e31f_C_per_m2": 0.35, "largest_harvesting_figure_GPa": 1.0, "e_C_per_m2": {"e14": -0.07, "e15": -0.01, "e31": -0.31, "e36": -0.11}, "d_pC_per_N": {"d14": -1.1, "d15": -0.2, "d31": -3.2, "d36": -3.1}, "elastic_constants_GPa": {"C11": 192, "C12": 88.3, "C13": 76.8, "C33": 229, "C44": 57.1, "C66": 51.9, "C16": -7.8}}, "ground_state": {"method": "r²SCAN", "program": "our DFT code", "energy_above_hull_meV_per_atom": 0, "magnetic_order_without_4f_moments": "none"}, "notes_on_the_results": {"notes": ["The longitudinal e is largest in size along (x, y, z) = (−0.25, 0.78, 0.58), at +0.16 C/m². Of that, −0.02 comes from the electrons with the atoms held, and +0.18 from the atoms' shifts, to which the vibration at 178 cm⁻¹ (52% O, 31% Na and 11% Ho, by kinetic energy) gives +0.11.", "A plate's most nearly longitudinal thickness vibration has a coupling k² of up to 0.1%, with the plate's normal along (x, y, z) = (−0.27, 0.81, 0.52). Along it, the static permittivity with the cell held is 11.0, and the stiffness against stretching is 190 GPa. A shear thickness vibration's k² is up to 0.6%, with the normal along (x, y, z) = (0.37, 0.66, 0.65). Its motion is along (x, y, z) = (0.90, −0.44, −0.05), with an e of 0.18 C/m² in size and a stiffness at zero field of 50.0 GPa. The static permittivity along that normal is 11.8.", "In a film that its substrate holds in the plane, the transverse coefficient e₃₁,f, which is the charge on its faces for a stretch in the plane, is up to 0.35 C/m² in size, with the film's normal along (x, y, z) = (−0.14, 0.46, 0.88). With that normal, e₃₁,f is −0.35 C/m² for a stretch along (x, y, z) = (0.98, 0.17, 0.06), against +0.18 for one across that. Of the −0.35, +0.02 comes from the electrons with the atoms held, and −0.37 from the atoms' shifts, to which the vibration at 178 cm⁻¹ (52% O, 31% Na and 11% Ho, by kinetic energy) gives −0.28. The harvesting figure e₃₁,f²/ε is up to 1.0 GPa, with the normal along (x, y, z) = (−0.16, 0.55, 0.82), where the film's relative permittivity is 13.0.", "In size, the largest longitudinal d is 1.7 pC/N, along (x, y, z) = (−0.27, 0.77, 0.58). The largest voltage coefficient g of a plate with electrodes on its faces, which is d over the free crystal's permittivity, both along its normal, is 16.8 mV m/N, along (x, y, z) = (−0.28, 0.81, 0.52). The largest shear coefficient of any cut is 7.1 pC/N in size, with the field along c, and the shear in the plane normal to the field. The crystal isn't polar, so an equal pressure on all sides gives no polarisation."]}, "run_times": {"this_property": ["Our DFT code, r²SCAN DFPT Γ-point phonons, permittivity and Born charges with their ground state (30 atoms, 24 k-points): 10 min on 16 vCPUs (AMD EPYC).", "Our DFT code, r²SCAN single point with Berry-phase polarisation, 5 runs (30 atoms, 5×5×5 k-mesh): 20 to 65 s each on 16 vCPUs (Intel Xeon), summing to 3.4 min.", "Together these used 3.6 vCPU-hours."]}}